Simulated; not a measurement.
{"formula": "Si3PH9", "space_group": "P2_1/c", "property": "electric field gradients and quadrupole couplings", "method": {"name": "r²SCAN+rVV10", "program": "dft", "known_error": "In our tests on 74 crystals, 83 quadrupole couplings of various elements lay typically 10% from the measured ones, and within 25% four times in five, though small ones can be far off."}, "notes": ["The gradients are for atoms at rest. Vzz is the tensor's principal value of largest size. A coupling is the size of eQVzz/h, for the isotope's tabulated quadrupole moment Q (Stone, IAEA, INDC(NDS)-0833, 2021). A site's number counts its element's sites in the structure's order.", "Our tests had no ²H.", "The remaining notes are on the crystal's structure and ground state.", "In a crystal of molecules, the gap in r²SCAN+rVV10 was typically 35 to 45% narrower than by G₀W₀ in our tests."], "structure": {"cell": {"a": 5.958, "b": 12.574, "c": 9.425, "beta": 93.57}, "sites": [["Si", "4e", 0.1026, 0.1142, 0.3361], ["Si", "4e", 0.2934, 0.7189, 0.3808], ["Si", "4e", 0.3038, 0.0437, 0.8014], ["P", "4e", 0.2761, 0.6131, 0.1874], ["H", "4e", 0.143, 0.0529, 0.9154], ["H", "4e", 0.1543, 0.6768, 0.4937], ["H", "4e", 0.1746, 0.2138, 0.4098], ["H", "4e", 0.1823, 0.0207, 0.4215], ["H", "4e", 0.1999, 0.11, 0.1947], ["H", "4e", 0.2067, 0.6752, 0.8335], ["H", "4e", 0.2567, 0.1294, 0.6953], ["H", "4e", 0.4631, 0.556, 0.6352], ["H", "4e", 0.469, 0.2275, 0.0642]], "relaxed_in": "r²SCAN+rVV10", "starting_structure": "a calculated one from the Materials Project"}, "values": {"sites": {"Si1": {"Vzz_1e21_V_per_m2": 3.08, "asymmetry": 0.07}, "Si2": {"Vzz_1e21_V_per_m2": 3.2, "asymmetry": 0.13}, "Si3": {"Vzz_1e21_V_per_m2": 2.75, "asymmetry": 0.01}, "P": {"Vzz_1e21_V_per_m2": -5.18, "asymmetry": 0.08}, "H1": {"Vzz_1e21_V_per_m2": 1.36, "asymmetry": 0.01, "Vzz_axis": "towards a neighbouring Si", "isotope": "2H", "quadrupole_coupling_size_MHz": 0.094, "highest_NQR_line_MHz": 0.071}, "H2": {"Vzz_1e21_V_per_m2": 1.37, "asymmetry": 0.0, "Vzz_axis": "towards a neighbouring Si", "isotope": "2H", "quadrupole_coupling_size_MHz": 0.095, "highest_NQR_line_MHz": 0.071}, "H3": {"Vzz_1e21_V_per_m2": 1.4, "asymmetry": 0.01, "Vzz_axis": "towards a neighbouring Si", "isotope": "2H", "quadrupole_coupling_size_MHz": 0.097, "highest_NQR_line_MHz": 0.073}, "H4": {"Vzz_1e21_V_per_m2": 1.37, "asymmetry": 0.01, "Vzz_axis": "towards a neighbouring Si", "isotope": "2H", "quadrupole_coupling_size_MHz": 0.095, "highest_NQR_line_MHz": 0.071}, "H5": {"Vzz_1e21_V_per_m2": 1.37, "asymmetry": 0.01, "Vzz_axis": "towards a neighbouring Si", "isotope": "2H", "quadrupole_coupling_size_MHz": 0.094, "highest_NQR_line_MHz": 0.071}, "H6": {"Vzz_1e21_V_per_m2": 1.39, "asymmetry": 0.01, "Vzz_axis": "towards a neighbouring Si", "isotope": "2H", "quadrupole_coupling_size_MHz": 0.096, "highest_NQR_line_MHz": 0.072}, "H7": {"Vzz_1e21_V_per_m2": 1.38, "asymmetry": 0.0, "Vzz_axis": "towards a neighbouring Si", "isotope": "2H", "quadrupole_coupling_size_MHz": 0.095, "highest_NQR_line_MHz": 0.072}, "H8": {"Vzz_1e21_V_per_m2": 1.38, "asymmetry": 0.01, "Vzz_axis": "towards a neighbouring Si", "isotope": "2H", "quadrupole_coupling_size_MHz": 0.095, "highest_NQR_line_MHz": 0.072}, "H9": {"Vzz_1e21_V_per_m2": 1.4, "asymmetry": 0.01, "Vzz_axis": "towards a neighbouring Si", "isotope": "2H", "quadrupole_coupling_size_MHz": 0.097, "highest_NQR_line_MHz": 0.073}}}, "ground_state": {"method": "r²SCAN+rVV10", "program": "dft", "energy_above_hull_meV_per_atom": 8, "magnetic_order": "none"}, "run_times": {"this_property": ["r²SCAN+rVV10 single point with electric field gradients (52 atoms, 60 k-points): 23 s on 16 vCPUs (AMD EPYC)."]}}